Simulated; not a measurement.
{"formula": "Cu2CdGeTe1.5Se2.5", "space_group": "I-42m", "property": "random alloy", "of": {"alloy": "Cu2CdGe(Te1-xSex)4", "x": 0.625}, "method": {"name": "r²SCAN+rVV10 on a special quasirandom cell of 80 atoms, at 0 K and without the entropy of mixing; the gap is HSE06's without spin–orbit coupling, self-consistent on one k-point, plus what a dense mesh adds in the end members, and with degenerate band edges averaged", "program": "The DFT code, and icet 4.0 for the arrangement", "known_error": "In our tests on 80 compounds of Cu or Ag, HSE06 missed the measured gap by 0.35 eV on average, and was usually too narrow; in 15 alloys, mostly of tetrahedral semiconductors, its bowing was 0.2 eV off on average."}, "notes": ["The distances are means over each shared site's 4 nearest atoms.", "The formation energy is relative to fcc Cu, hcp Cd, diamond Ge, trigonal Se and trigonal Te.", "Coordinates of k are in the reciprocal axes of the conventional cell."], "structure": {"cell": {"a": 5.898, "c": 11.358}, "sites": [["Cu", "4d", 0, 0.5, 0.25], ["Cd", "2a", 0, 0, 0], ["Ge", "2b", 0, 0, 0.5], [{"Te": 0.375, "Se": 0.625}, "8i", 0.233, 0.233, 0.3635]], "relaxed_in": "r²SCAN+rVV10", "starting_structure": "one between the relaxed Cu2CdGeTe4 and Cu2CdGeSe4, both begun in the structure of Cu2CdGeTe4, which is a calculated one from the Materials Project"}, "values": {"band_gap_eV": 0.76, "band_gap_with_spin_orbit_eV": 0.67, "gap_type": "direct", "valence_top_at": "Γ", "conduction_bottom_at": "Γ", "gaps_to_the_conduction_edge_at_other_points_eV": {"zone-boundary point k = (0.5, 0.5, 0)": 1.02}, "bowing_at_this_x_eV": 0.3, "end_members_gaps_in_this_structure_eV": {"Cu2CdGeTe4": 0.68, "Cu2CdGeSe4": 0.88}, "mixing_energy_meV_per_atom": 13.8, "interaction_parameter_eV_per_shared_site": 0.117, "formation_energy_eV_per_atom": -0.311, "density_g_per_cm3": 5.89, "volume_Å3_per_atom": 24.69, "volume_above_vegards_law_percent": 0.0, "mean_nearest_neighbour_distances_Å": {"Cu–Te": 2.55, "Cu–Se": 2.41, "Cd–Te": 2.8, "Cd–Se": 2.67, "Ge–Te": 2.6, "Ge–Se": 2.42}}, "ground_state": {"method": "r²SCAN+rVV10", "program": "dft", "energy_above_hull_meV_per_atom": 23}, "notes_on_the_results": {"notes": ["The gap with spin–orbit coupling is HSE06's, less the 0.09 eV that the coupling takes from r²SCAN+rVV10's gap in this cell.", "The bowing is of the gap at Γ, which is 0.74 eV in Cu2CdGeTe4 and 0.88 in Cu2CdGeSe4.", "Among measured and predicted phases the hull is of Cu5Ge2Se7 (C2), Cu3GeTe4 (I-42m), CdSe (P6_3mc) and GeTe (R-3m), and lies 9 meV per atom below the end members in this structure, from which the mixing energy is taken.", "The structure is the supercell's average, in Cu2CdGeTe4's symmetry, and the atoms lie up to 0.29 Å from its sites. A learned potential took the relaxation's first steps, and DFT finished it."]}, "run_times": {"this_property": ["r²SCAN+rVV10 single point, 6 runs (8 atoms): from 6 s (36 k-points, spin-polarised) to 19 s (200 k-points) on 4 vCPUs, summing to 72 s.", "r²SCAN+rVV10 relaxation (8 atoms, 75 k-points, 5 steps): 19 s on 4 vCPUs (Intel Xeon).", "r²SCAN+rVV10 single point with band energies, 4 runs (8 atoms, 5×5×5 k-mesh): from 13 s (bands at 7 k-points) to 24 s (bands at 70 k-points) on 4 vCPUs, summing to 72 s.", "r²SCAN+rVV10+SOC single point with band energies (8 atoms, 75 k-points, bands at 9 k-points): 59 s on 4 vCPUs (Intel Xeon Platinum 8488C).", "r²SCAN+rVV10+SOC single point with density of states (8 atoms, 75 k-points, 600-point k-mesh for the density of states): 3.8 min on 4 vCPUs (Intel Xeon 6975P-C).", "The learned potential PET-MAD, first guess at the structure, which DFT may not use (8 atoms): 10 s on 4 vCPUs (AMD EPYC).", "r²SCAN+rVV10 single point, 7 runs (8 atoms): from 17 s (75 k-points, spin-polarised, light settings) to 43 s (200 k-points) on 4 vCPUs (Intel Xeon), summing to 3.1 min.", "r²SCAN+rVV10 relaxation (8 atoms, 5×5×5 k-mesh, 5 steps): 44 s on 4 vCPUs (Intel Xeon).", "r²SCAN+rVV10 relaxation (80 atoms, 2×2×2 k-mesh, 5 steps): 1.7 min on 16 vCPUs (AMD EPYC).", "r²SCAN+rVV10 single point with band energies, 5 runs (8 atoms): from 8 s (10 k-points, bands at 2 k-points) to 38 s (147 k-points, bands at 70 k-points) on 4 vCPUs (Intel Xeon), summing to 92 s.", "r²SCAN+rVV10 single point with band energies (80 atoms, 1 k-point, bands at 2 k-points): 37 s on 16 vCPUs (Intel Xeon).", "The learned potential PET-MAD, relaxations of the shaken end members, with the choice of their supercell (80 atoms): 49 s on 4 vCPUs (AMD EPYC).", "HSE06 single point with band energies, 4 runs (8 atoms, bands at 2 k-points): from 12 s (10 k-points) to 33 s (75 k-points) on 16 vCPUs, summing to 74 s.", "icet and the learned potential PET-MAD, search for a special quasirandom structure, and its relaxation to start DFT from (80 atoms): 51 s on 4 vCPUs (AMD EPYC).", "r²SCAN+rVV10+SOC single point with band energies, 2 runs (8 atoms, 10 k-points, bands at 2 k-points): 20 to 25 s each on 4 vCPUs (Intel Xeon).", "r²SCAN+rVV10+SOC single point with band energies (80 atoms, 1 k-point, bands at 1 k-point): 2.9 min on 16 vCPUs (Intel Xeon).", "HSE06 single point with unfolded bands (80 atoms, 1 k-point, bands at 2 k-points): 38 min on 32 vCPUs (Intel Xeon).", "Together these used 23 vCPU-hours.", "Of these, the runs added for a random alloy's supercell (methods run: r²SCAN+rVV10, a learned potential, HSE06, r²SCAN+rVV10+SOC) used 23 vCPU-hours.", "A calculation may also rest on runs that weren't added for it.", "Its runs, timed or not, include those on its pure end members."]}}